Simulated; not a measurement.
{"material": "amorphous Sc₀.₆Nb₀.₄O₁.₃₈N₀.₃₅ on GaN", "family": "amorphous insulators on GaN and silicon carbide", "design": {"channel": "GaN", "host": "Sc", "guest": "Nb", "share": 0.4, "nitrogen": 0.2}, "what": "one cell of amorphous Sc₀.₆Nb₀.₄O₁.₃₈N₀.₃₅", "formula": "Nb16Sc24N14O55", "method": "Quenched from the melt with the learned potential PET-MAD, which also gave the vibrations, and relaxed with its cell in r²SCAN (our DFT code). The gap with vibrations is from one snapshot, so its difference from the gap at rest is noisy. A gap is at Γ. It passes over one filled level for every 20 anions, and up to as many empty ones that are spread over fewer than ten atoms. The optical permittivity is from r²SCAN in VASP.", "check_against_measurements": {"summary": "Barriers for holes were compared with 18 photoemission values from three groups, mostly of simple oxides on GaN. A change of insulator within one group's values was 0.63 eV off, against 1.03 eV for predicting no change, but among the metal oxides alone it was hardly better than predicting no change. Barriers for electrons failed the same check (1.6 eV off, no better than no change), and oxynitrides, the interface's own dipole and the other properties are unchecked.", "properties": {"barrier for holes": {"bar": "missed, with an error in a change of 0.63 eV, where 0.5 was allowed and predicting no change gives 1.03", "least_change_taken_as_resolved": "0.65 eV"}}, "failed": {"barrier for electrons": "an error in a change of 1.63 eV, against a bar of 0.50 and 1.60 for predicting no change"}}, "known_limit": "Against 12 measured cases on GaN and SiC, ten of this method's conduction edges were within about 0.8 eV, as often high as low. MgO's was about 3 eV too low, and that of an oxide of Al and Ti 1.5 eV too high. So a change in the barrier for electrons between insulators was no better than predicting none.", "caveats": ["By our own rule, a cell is partly crystallised if its cations' strongest Bragg peak is over half a perfect crystal's. Glassy ones have 0.15 to 0.4 of it, and some lie between.", "The hybrid's gaps of these glasses can miss those of real films by about 2 eV either way. Silica's is 9.9 eV against a measured 8.9 (Afanas'ev and Stesmans, 2000), and MgO's barriers on GaN are 2.3 eV for holes and 0.1 for electrons, against a measured 1.2 and 2.8 (Supardan and colleagues, 2019)."], "quench_ps": 13.8, "partly_crystallised": false, "gap_ev": {"r2scan": 2.785, "hse06": 3.612, "dielectric_dependent_pbe0": 3.98, "dielectric_dependent_pbe0_with_vibrations": 3.798}, "cations": {"Nb": {"anions_around": 5.438, "median_bond_angstrom": 1.989}, "Sc": {"anions_around": 5.875, "median_bond_angstrom": 2.117}}, "largest_force_left_ev_angstrom": 0.045, "structure_from_learned_potential": {"lattice_angstrom": [[11.392, 0.0, 0.0], [0.0, 11.392, 0.0], [0.0, 0.0, 11.392]], "sites_fractional": [["O", 0.0683, 0.6251, 0.496], ["O", 0.6998, 0.7765, 0.2912], ["O", 0.1936, 0.5564, 0.9215], ["O", 0.4654, 0.0411, 0.6653], ["N", 0.7535, 0.8188, 0.9352], ["O", 0.9981, 0.5914, 0.8076], ["Sc", 0.1101, 0.4471, 0.8006], ["Sc", 0.2438, 0.6101, 0.5632], ["Sc", 0.8395, 0.4767, 0.7793], ["O", 0.6556, 0.2928, 0.0673], ["Sc", 0.9818, 0.6776, 0.6436], ["O", 0.5841, 0.7105, 0.0396], ["N", 0.156, 0.9171, 0.1653], ["Sc", 0.5698, 0.3295, 0.8806], ["Sc", 0.8069, 0.6445, 0.2394], ["O", 0.2382, 0.2932, 0.4244], ["Nb", 0.6972, 0.7455, 0.4681], ["Sc", 0.1226, 0.3282, 0.2918], ["N", 0.6352, 0.9618, 0.1632], ["O", 0.8269, 0.7763, 0.6171], ["Nb", 0.8635, 0.9569, 0.573], ["Nb", 0.0152, 0.2661, 0.9778], ["Sc", 0.0856, 0.7893, 0.2791], ["O", 0.8667, 0.659, 0.0637], ["N", 0.4699, 0.3097, 0.5146], ["N", 0.7435, 0.9876, 0.6985], ["Nb", 0.1717, 0.0859, 0.2074], ["O", 0.7384, 0.2477, 0.5006], ["O", 0.412, 0.949, 0.0904], ["N", 0.9907, 0.3791, 0.091], ["Nb", 0.1364, 0.7146, 0.8638], ["O", 0.173, 0.3226, 0.9168], ["O", 0.4409, 0.6415, 0.7981], ["O", 0.4206, 0.3873, 0.7803], ["Sc", 0.8743, 0.2091, 0.3871], ["O", 0.8541, 0.9808, 0.0945], ["Nb", 0.8046, 0.3724, 0.1072], ["N", 0.0649, 0.1429, 0.3134], ["O", 0.7908, 0.0949, 0.2789], ["Nb", 0.6242, 0.3184, 0.5863], ["N", 0.0171, 0.8221, 0.9143], ["O", 0.5498, 0.6731, 0.413], ["O", 0.0043, 0.3358, 0.4356], ["Sc", 0.3995, 0.7738, 0.4043], ["Sc", 0.3839, 0.7991, 0.764], ["Nb", 0.319, 0.0863, 0.7272], ["Nb", 0.2854, 0.8314, 0.0971], ["O", 0.2626, 0.2428, 0.1871], ["O", 0.6013, 0.2098, 0.7368], ["O", 0.0189, 0.8725, 0.5844], ["Sc", 0.1224, 0.1901, 0.513], ["N", 0.2829, 0.7833, 0.9355], ["Sc", 0.2918, 0.2352, 0.0043], ["Sc", 0.7102, 0.7972, 0.7525], ["O", 0.6315, 0.0653, 0.9349], ["O", 0.9657, 0.3399, 0.829], ["O", 0.2502, 0.9363, 0.7372], ["O", 0.9425, 0.099, 0.532], ["O", 0.1653, 0.6899, 0.1566], ["O", 0.5742, 0.4967, 0.9451], ["O", 0.4444, 0.4206, 0.2808], ["O", 0.8562, 0.2132, 0.0194], ["Sc", 0.382, 0.5276, 0.9186], ["Nb", 0.4826, 0.0058, 0.2488], ["O", 0.6069, 0.7327, 0.6178], ["O", 0.1767, 0.4699, 0.2129], ["O", 0.3203, 0.0589, 0.2933], ["O", 0.8275, 0.3337, 0.2631], ["O", 0.3438, 0.7868, 0.58], ["Sc", 0.3902, 0.2555, 0.3365], ["O", 0.527, 0.1605, 0.2656], ["Nb", 0.7783, 0.9311, 0.2542], ["Sc", 0.5816, 0.8785, 0.0031], ["O", 0.897, 0.5176, 0.6173], ["O", 0.1989, 0.8241, 0.4136], ["Sc", 0.7201, 0.1149, 0.0844], ["O", 0.9645, 0.5713, 0.2702], ["O", 0.1189, 0.1426, 0.0455], ["O", 0.6688, 0.4082, 0.74], ["O", 0.2054, 0.0341, 0.5375], ["Sc", 0.0535, 0.5506, 0.1223], ["O", 0.7032, 0.512, 0.1586], ["N", 0.2421, 0.2195, 0.6641], ["Nb", 0.7076, 0.6221, 0.9695], ["N", 0.1985, 0.4564, 0.6454], ["Sc", 0.4856, 0.5053, 0.4377], ["O", 0.3698, 0.7606, 0.2257], ["O", 0.8037, 0.4664, 0.9593], ["O", 0.8004, 0.6274, 0.4254], ["O", 0.3548, 0.1228, 0.88], ["O", 0.6342, 0.4787, 0.537], ["Sc", 0.5294, 0.4379, 0.1211], ["Nb", 0.6067, 0.0449, 0.769], ["Sc", 0.9479, 0.507, 0.4514], ["Nb", 0.1869, 0.877, 0.5731], ["O", 0.9141, 0.8143, 0.2256], ["Nb", 0.3356, 0.3643, 0.6368], ["N", 0.7207, 0.6245, 0.804], ["O", 0.5035, 0.9198, 0.3825], ["O", 0.4325, 0.3353, 0.0046], ["O", 0.5411, 0.8821, 0.8182], ["O", 0.4018, 0.5551, 0.0868], ["Sc", 0.5713, 0.5673, 0.6972], ["Nb", 0.8934, 0.8294, 0.0207], ["O", 0.4116, 0.5304, 0.594], ["N", 0.1645, 0.7276, 0.7004], ["Sc", 0.309, 0.5792, 0.227], ["N", 0.7777, 0.9132, 0.4406], ["O", 0.3265, 0.6042, 0.4005]]}, "structure_after_r2scan": {"lattice_angstrom": [[11.205, 0.128, -0.09], [0.128, 11.721, 0.017], [-0.09, 0.017, 11.209]], "sites_fractional": [["O", 0.0678, 0.6249, 0.4891], ["O", 0.6978, 0.7792, 0.2892], ["O", 0.1911, 0.5545, 0.9265], ["O", 0.4682, 0.0564, 0.6554], ["N", 0.7507, 0.8186, 0.9396], ["O", 0.9976, 0.5934, 0.807], ["Sc", 0.11, 0.4476, 0.8013], ["Sc", 0.2465, 0.6119, 0.5641], ["Sc", 0.8393, 0.4804, 0.7807], ["O", 0.6584, 0.2967, 0.0637], ["Sc", 0.9789, 0.6753, 0.6377], ["O", 0.5778, 0.7138, 0.0357], ["N", 0.1502, 0.9177, 0.1628], ["Sc", 0.5757, 0.3339, 0.8827], ["Sc", 0.8003, 0.6408, 0.2421], ["O", 0.2377, 0.29, 0.419], ["Nb", 0.6991, 0.751, 0.469], ["Sc", 0.1181, 0.3248, 0.2795], ["N", 0.6332, 0.9632, 0.1647], ["O", 0.8261, 0.7812, 0.6196], ["Nb", 0.8639, 0.9591, 0.5751], ["Nb", 0.0161, 0.2644, 0.9727], ["Sc", 0.0886, 0.7963, 0.2805], ["O", 0.8664, 0.6607, 0.0676], ["N", 0.4714, 0.3122, 0.5159], ["N", 0.744, 0.9877, 0.7024], ["Nb", 0.168, 0.0836, 0.2005], ["O", 0.7403, 0.2471, 0.5032], ["O", 0.4088, 0.9462, 0.0908], ["N", 0.997, 0.3713, 0.0933], ["Nb", 0.1333, 0.7103, 0.8647], ["O", 0.1753, 0.3235, 0.9158], ["O", 0.4396, 0.6377, 0.7963], ["O", 0.421, 0.3866, 0.7813], ["Sc", 0.8728, 0.204, 0.3861], ["O", 0.8559, 0.9777, 0.0953], ["Nb", 0.809, 0.3727, 0.1086], ["N", 0.0613, 0.1425, 0.3064], ["O", 0.7897, 0.0923, 0.2763], ["Nb", 0.6276, 0.3197, 0.59], ["N", 0.0155, 0.8186, 0.9142], ["O", 0.5541, 0.6705, 0.4099], ["O", 0.0044, 0.3294, 0.433], ["Sc", 0.4017, 0.7715, 0.4064], ["Sc", 0.3851, 0.7955, 0.7704], ["Nb", 0.3174, 0.0865, 0.7164], ["Nb", 0.2839, 0.8329, 0.0958], ["O", 0.2615, 0.238, 0.1841], ["O", 0.6105, 0.2121, 0.7421], ["O", 0.0192, 0.8733, 0.5792], ["Sc", 0.1252, 0.1922, 0.5091], ["N", 0.2829, 0.7766, 0.9361], ["Sc", 0.2982, 0.2344, 0.0008], ["Sc", 0.7073, 0.8004, 0.7543], ["O", 0.6331, 0.0625, 0.9396], ["O", 0.9644, 0.3446, 0.8255], ["O", 0.2603, 0.9335, 0.7399], ["O", 0.9402, 0.0951, 0.5315], ["O", 0.1538, 0.6884, 0.1584], ["O", 0.5755, 0.4986, 0.9458], ["O", 0.4466, 0.4192, 0.2824], ["O", 0.8579, 0.2147, 0.0174], ["Sc", 0.3823, 0.5263, 0.9183], ["Nb", 0.4793, 0.0055, 0.2531], ["O", 0.6047, 0.7342, 0.6166], ["O", 0.1747, 0.4705, 0.2177], ["O", 0.3157, 0.0519, 0.2927], ["O", 0.82, 0.3267, 0.2643], ["O", 0.3464, 0.7829, 0.5842], ["Sc", 0.3946, 0.2621, 0.3367], ["O", 0.5247, 0.1555, 0.2675], ["Nb", 0.7773, 0.9289, 0.2563], ["Sc", 0.5797, 0.8809, 0.0033], ["O", 0.9007, 0.517, 0.617], ["O", 0.2036, 0.8306, 0.417], ["Sc", 0.7242, 0.1169, 0.0914], ["O", 0.9481, 0.5451, 0.2657], ["O", 0.1221, 0.1399, 0.0335], ["O", 0.6716, 0.4106, 0.7436], ["O", 0.2054, 0.036, 0.5522], ["Sc", 0.0476, 0.547, 0.1214], ["O", 0.7018, 0.5124, 0.1612], ["N", 0.2415, 0.2262, 0.6622], ["Nb", 0.7053, 0.6258, 0.9717], ["N", 0.1985, 0.462, 0.6447], ["Sc", 0.4902, 0.508, 0.4352], ["O", 0.3638, 0.7583, 0.2254], ["O", 0.81, 0.4734, 0.9645], ["O", 0.8062, 0.6352, 0.4307], ["O", 0.3582, 0.1236, 0.8718], ["O", 0.6394, 0.4761, 0.5364], ["Sc", 0.5314, 0.438, 0.1231], ["Nb", 0.6068, 0.0501, 0.7714], ["Sc", 0.9527, 0.5007, 0.4503], ["Nb", 0.1894, 0.8775, 0.5801], ["O", 0.9137, 0.8102, 0.2286], ["Nb", 0.3346, 0.3649, 0.6362], ["N", 0.72, 0.6283, 0.8049], ["O", 0.5037, 0.9148, 0.3851], ["O", 0.4328, 0.3393, 0.005], ["O", 0.5386, 0.888, 0.8153], ["O", 0.4027, 0.5548, 0.0889], ["Sc", 0.5725, 0.5698, 0.6942], ["Nb", 0.8934, 0.8274, 0.0254], ["O", 0.414, 0.5284, 0.593], ["N", 0.1625, 0.7299, 0.6995], ["Sc", 0.3027, 0.5825, 0.2249], ["N", 0.7749, 0.9156, 0.4409], ["O", 0.3275, 0.6083, 0.3997]]}, "run_times": ["r²SCAN and HSE06 on the channel's crystal in our DFT code (4 atoms): 11 s on 16 vCPUs (Intel Xeon).", "melt, quench and vibrations of the glass with PET-MAD, 6 runs (109 atoms): 1,746 to 2,359 s each on 4 vCPUs (AMD EPYC).", "r²SCAN relaxation of the glass in our DFT code, 6 runs (109 atoms): 210 to 830 s each on 16 vCPUs (Intel Xeon).", "levels of the glass in our DFT code, once with HSE06 and twice with dielectric-dependent PBE0, 6 runs (109 atoms): 312 to 743 s each on 16 vCPUs (Intel Xeon).", "melt and quench of the insulator on the channel with PET-MAD, 10 runs (285 atoms): 1,357 to 1,945 s each on 16 vCPUs (AMD EPYC).", "r²SCAN relaxation of the stack in our DFT code, 10 runs (375 atoms): 608 to 1,075 s each on 16 vCPUs (Intel Xeon)."]}